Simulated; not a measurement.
{"formula": "CoNi3", "space_group": "Pmm2", "property": "magnetic moments under pressure", "method": {"name": "r²SCAN, from cells of slightly less and more volume with the shape and atoms relaxed, at 0 K", "program": "dft", "known_error": "In our tests of r²SCAN on three strongly magnetic metals, the net moment's fall with pressure was within 12% of the measured one in two of them, but three times too small in YFe₂, and in 29 crystals whose d ln m/d ln V was 1 or more, another meta-GGA found no magnetic order in half, and typically differed by a factor of two in the rest."}, "notes": ["The remaining notes are on the crystal's structure and ground state.", "r²SCAN puts the magnetic metals Cr, Fe and Co too low in energy beside many of their compounds, so one that has been made can seem unstable, most of all where that element is among its competing phases.", "r²SCAN can give a metal moments that are too large, or that the real one lacks, and can choose the wrong order."], "structure": {"cell": {"a": 2.452, "b": 4.018, "c": 4.29}, "sites": [["Co", "1a", 0, 0, 0], ["Ni", "1b", 0, 0.5, 0.3256], ["Ni", "1c", 0.5, 0, 0.4986], ["Ni", "1d", 0.5, 0.5, 0.8252]], "relaxed_in": "r²SCAN", "starting_structure": "a calculated one from the Alexandria database"}, "values": {"log_moment_slope_with_log_volume": 0.51, "hydrostatic_bulk_modulus_GPa": 223}, "ground_state": {"method": "r²SCAN", "program": "dft", "energy_above_hull_meV_per_atom": 36, "magnetic_order": "ferromagnetic"}, "notes_on_the_results": {"notes": ["With 2% less and more volume (steps of 0.02 in ln V), and the shape and atoms relaxed, in the same magnetic order, the pressure changes by +4.67 and −4.24 GPa, which is a bulk modulus of 223 GPa. Each 1% of volume changes a by 0.32%, b by 0.33% and c by 0.34%.", "The integral of the spin density's size, which is 1.23 μB per atom, changes by −1.03% when squeezed and by +1.01% when stretched, so d ln m/d ln V is 0.51. The net moment changes by −0.032 and +0.031 μB per formula unit.", "The remaining notes are on the crystal's structure and ground state.", "Another structure of this formula, one built by analogy with a form of CoPt₃, in space group R-3m, lies 21 meV per atom below the crystal."]}, "run_times": {"this_property": ["r²SCAN relaxation in a fixed cell, 8 runs (4 atoms, 5,016 k-points, spin-polarised): from 30 s (1 step) to 78 s (3 steps) on 16 vCPUs (Intel Xeon), summing to 6.7 min."]}}